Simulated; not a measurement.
{"formula": "Li2CrF6", "space_group": "P2_1/c", "property": "electric field gradients and quadrupole couplings", "method": {"name": "r²SCAN+U (U = 1 eV on Cr)", "program": "dft", "known_error": "In our tests on 74 crystals, none a known magnet or with a U, 83 quadrupole couplings lay typically 10% from the measured ones, but small ones can be far off, and in four salts with nearly degenerate d orbitals Fe's Mössbauer splittings were mostly 1.6 to 3 times too large."}, "notes": ["The gradients are for atoms at rest. Vzz is the tensor's principal value of largest size. A coupling is the size of eQVzz/h, for the isotope's tabulated quadrupole moment Q (Stone, IAEA, INDC(NDS)-0833, 2021). A site's number counts its element's sites in the structure's order.", "The gradients are those of the magnetic state, whose order, uneven filling of the orbitals or slight distortion can give a site a gradient or an asymmetry that the structure's symmetry forbids. Where it makes a site's atoms differ, the largest is given. An NQR line leaves out the hyperfine field of that order, which would split it.", "The remaining notes are on the crystal's structure and ground state.", "In our tests on five chlorides and bromides, the gap in r²SCAN with a U was up to 1.5 eV too narrow. We have tested no fluoride, whose gap may be several eV too narrow.", "r²SCAN+U can choose the wrong magnetic order, or give one to a crystal that really has none."], "caution": "The crystal's structure or ground state is in some doubt; see the notes after the results.", "structure": {"cell": {"a": 4.56, "b": 4.562, "c": 9.878, "beta": 116.67}, "sites": [["Li", "4e", 0.3462, -0.0015, 0.3348], ["Cr", "2a", 0, 0, 0], ["F", "4e", 0.0428, 0.6919, 0.349], ["F", "4e", 0.2799, 0.2185, 0.4988], ["F", "4e", 0.348, 0.6941, 0.655]], "relaxed_in": "r²SCAN+U (U = 1 eV on Cr)", "starting_structure": "a calculated one from the Materials Project"}, "values": {"sites": {"Li": {"Vzz_1e21_V_per_m2": 0.06, "asymmetry": 0.74, "Vzz_axis": "towards a neighbouring F", "isotope": "7Li", "quadrupole_coupling_size_MHz": 0.058, "highest_NQR_line_MHz": 0.031}, "Cr": {"Vzz_1e21_V_per_m2": -11.4, "asymmetry": 0.01, "isotope": "53Cr", "quadrupole_coupling_size_MHz": 41.4, "highest_NQR_line_MHz": 20.7}, "F1": {"Vzz_1e21_V_per_m2": 9.27, "asymmetry": 0.23}, "F2": {"Vzz_1e21_V_per_m2": 9.9, "asymmetry": 0.47}, "F3": {"Vzz_1e21_V_per_m2": 10.5, "asymmetry": 0.31}}}, "ground_state": {"method": "r²SCAN+U", "program": "dft", "energy_above_hull_meV_per_atom": 0, "magnetic_order": "ferromagnetic", "kind_of_order_is_decided_in_this_method": false}, "notes_on_the_results": {"notes": ["The remaining notes are on the crystal's structure and ground state.", "The magnetic order is undecided, since the lowest states are too close to rank with confidence.", "The electrons with a U may settle in several states, and this is the lowest that a search found in this cell."]}, "run_times": {"this_property": ["r²SCAN+U single point with electric field gradients (18 atoms, 224 k-points, spin-polarised): 23 s on 16 vCPUs (AMD EPYC)."]}}